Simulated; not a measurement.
{"formula": "CsCuNiCl6", "space_group": "C2", "property": "band gap", "method": {"name": "HSE06, without phonons or spin–orbit coupling", "program": "dft", "known_error": "In our tests on 44 magnetic insulators of 3d metals, HSE06 missed the measured gap, mostly an edge of absorption, by 0.7 eV on average, and was usually too wide."}, "notes": ["The least direct gap is taken within one spin.", "HSE06's band edges were sought on its k-mesh, at points where the ground state's bands lie at or near their edges, and where its own levels pointed to a narrower gap. So a place that symmetry doesn't fix is usually taken from those bands, and is only rough.", "HSE06 can hold up moments and open a false gap in a compound that is really a metal, as many with one d electron or a mixed valence are.", "Coordinates of k are in the reciprocal axes of the conventional cell.", "The remaining notes are on the crystal's structure and ground state.", "r²SCAN binds monovalent Cu in halides too weakly against divalent Cu and the metal, by 0.3 to 0.5 eV for each Cu atom in our tests against measurement. So it makes the real CuCl, CuBr and CuI unstable, and halides with less Cu too stable.", "r²SCAN+U+rVV10 can choose the wrong magnetic order, or give one to a crystal that really has none."], "caution": "The crystal's structure or ground state is in some doubt; see the notes after the results.", "structure": {"cell": {"a": 6.529, "b": 9.957, "c": 7.847, "beta": 95.79}, "sites": [["Cs", "2a", 0, 0, 0], ["Cu", "2b", 0, 0.7128, 0.5], ["Ni", "2b", 0, 0.3649, 0.5], ["Cl", "4c", 0.1314, 0.5526, 0.6705], ["Cl", "4c", 0.1716, 0.2305, 0.7101], ["Cl", "4c", 0.1856, 0.8644, 0.6492]], "relaxed_in": "r²SCAN+U+rVV10 (U = 2.4 eV on Ni)", "starting_structure": "a calculated one from the Alexandria database"}, "values": {"band_gap_eV": 0.96, "gap_type": "between opposite spins", "valence_top_at": "zone-boundary point k = (0, 0, 0.5)", "conduction_bottom_at": "near k = (0, 0.53, 0.49)", "least_direct_gap_eV": 1.09, "least_direct_gap_at": "near k = (0, 0.49, 0.5)", "sizes_of_the_largest_moments_within_atomic_spheres_μB": {"Ni": 1.67, "Cu": 0.13}}, "ground_state": {"method": "r²SCAN+U+rVV10", "program": "dft", "energy_above_hull_meV_per_atom": 105, "band_gap_eV": 0.36, "magnetic_order": "ferromagnetic", "kind_of_order_is_decided_in_this_method": false}, "notes_on_the_results": {"notes": ["The valence top is in the minority spin, and the conduction bottom in the other.", "The remaining notes are on the crystal's structure and ground state.", "The magnetic order is undecided, since the lowest states are too close to rank with confidence.", "The gap depends on the order: in r²SCAN+U+rVV10 and on the same k-points, another state, with opposed spins and no net moment, has a gap that is 0.06 eV wider."]}, "run_times": {"this_property": ["HSE06 single point with band energies, 2 runs (9 atoms, 30 k-points, bands at 7 k-points, spin-polarised): 27 to 75 s each on 16 vCPUs.", "PBEsol+U single point, 2 runs (9 atoms, 12 k-points, spin-polarised): 8 to 11 s each on 4 vCPUs (Intel Xeon).", "PBEsol+U search for the lowest filling of the orbitals (9 atoms, 12 k-points, spin-polarised, light settings): 14 s on 4 vCPUs (Intel Xeon).", "Together these used 29 vCPU-minutes."]}}